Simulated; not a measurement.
{"formula": "Ti2CoIr2AgAl2", "space_group": "P-4m2", "property": "Bader charges", "method": {"name": "r²SCAN, with Bader's analysis of the density", "program": "our DFT code", "known_error": "In our tests on over 100 crystals, our DFT code's and VASP's mean charges of an element differed by 0.01 e in the median, and by about 0.3 e at most, in perchlorates, where our DFT code's match a calculation with all the electrons."}, "notes": ["Sites are numbered by element in the order of the structure's list, and are given only where an element's atoms differ by 0.05 e or more.", "A Bader charge is not an oxidation state: in a salt it's usually smaller, and in an alloy it also counts how the atoms share the space.", "Our own script averages the atoms' charges, and gives any maximum of the density on a bond between two like atoms of a non-metal or metalloid to those atoms.", "Electrons between the atoms, as in an electride, count as an atom's unless the density has a maximum there.", "The values leave out spin–orbit coupling.", "The remaining notes are on the crystal's structure and ground state.", "r²SCAN puts the magnetic metals Cr, Fe and Co too low in energy beside many of their compounds, so one that has been made can seem unstable, most of all where that element is among its competing phases.", "r²SCAN can give a metal moments that are too large, or that the real one lacks, and can choose the wrong order."], "values": {"mean_charges_e": {"Ti": 1.5, "Co": -0.57, "Ir": -2.71, "Ag": -0.74, "Al": 1.86}, "charges_of_unlike_sites_e": {"Ir1": -2.89, "Ir2": -2.53}, "mean_basin_volumes_Å3": {"Ti": 9.2, "Co": 14.5, "Ir": 26.0, "Ag": 17.6, "Al": 6.2}}, "structure": {"cell": {"a": 4.305, "c": 6.201}, "sites": [["Ti", "2g", 0, 0.5, 0.237], ["Co", "1a", 0, 0, 0], ["Ir", "1b", 0.5, 0.5, 0], ["Ir", "1d", 0, 0, 0.5], ["Ag", "1c", 0.5, 0.5, 0.5], ["Al", "2g", 0, 0.5, 0.7592]], "relaxed_in": "r²SCAN", "starting_structure": "a calculated one from the Open Quantum Materials Database"}, "ground_state": {"method": "r²SCAN", "program": "our DFT code", "energy_above_hull_meV_per_atom": 100, "magnetic_order": "antiferromagnetic"}, "run_times": {"this_property": ["Our DFT code, r²SCAN single point with Bader charges (16 atoms, 384 k-points, spin-polarised): 87 s on 16 vCPUs (Intel Xeon)."]}}